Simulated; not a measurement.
{"formula": "CuI", "space_group": "F-43m", "property": "the cohesive energy", "method": {"name": "diffusion Monte Carlo on cohesion, starting from the crystal as relaxed in r²SCAN+rVV10", "program": "QMCPACK 4.4.0; Quantum ESPRESSO 7.5", "as_run": ["QMCPACK calculated the energy by diffusion Monte Carlo, with the nodes of LDA's orbitals, for the structure that r²SCAN+rVV10 relaxed, and moved no atom."], "by_quantity": ["cohesive energy: diffusion Monte Carlo"], "in_general": "Fixed-node diffusion Monte Carlo on LDA's orbitals with ccECP pseudopotentials, extrapolated from two supercells and two time steps, without vibrations or spin–orbit coupling. In our tests this set-up missed twelve simple crystals' measurements without zero-point energy (Goldzak et al., 2022) by 0.05 eV per atom on average and 0.12 at most. r²SCAN's average was 0.06. This set-up missed some compounds of Ti or later groups' metals by up to 0.8. Quantum ESPRESSO gives the crystal's orbitals and size corrections, and QMCPACK its energy. The free atoms are QMCPACK's on PySCF's orbitals, or PySCF's alone for H, Li, Be, Na and Mg. Our own scripts extrapolate the energies.", "caveats": ["In our tests, compounds of Cu, Ag and Au were bound too weakly, by up to 0.6 eV for each such atom, so the cohesive energy of CuI may be up to 0.30 eV per atom too low, beyond its error.", "Spin–orbit coupling, which is left out, lowers the free atoms by about 0.16 eV per atom, by measured or calculated levels, so the cohesive energy of CuI is too high by up to about that much, here and in a functional alike.", "The error is that of the walks' statistics and of the extrapolation from two supercells to an endless crystal, with an allowance for the fixed nodes and the pseudopotentials. That allowance, 0.06 eV per atom, mostly cancels between two forms of one formula. But a run scatters by about 0.02, or about its statistical error where that is larger, and such scatter doesn't cancel."]}, "notes": ["QMCPACK calculated the energy by diffusion Monte Carlo, with the nodes of LDA's orbitals, for the structure that r²SCAN+rVV10 relaxed, and moved no atom.", "The error is that of the walks' statistics and of the extrapolation from two supercells to an endless crystal, with an allowance for the fixed nodes and the pseudopotentials. That allowance, 0.06 eV per atom, mostly cancels between two forms of one formula. But a run scatters by about 0.02, or about its statistical error where that is larger, and such scatter doesn't cancel. The statistical error is a chosen aim, which longer walks would lower."], "values": {"cohesive_energy_by_diffusion_Monte_Carlo_in_eV_per_atom": 2.63, "correction_by_diffusion_Monte_Carlo_to_the_cohesive_energy_in_eV_per_atom": null}, "structure": {"cell": {"a": 5.981}, "sites": [["Cu", "4a", 0, 0, 0], ["I", "4c", 0.25, 0.25, 0.25]], "relaxed_in": "r²SCAN+rVV10", "starting_structure": "a measured one from the Crystallography Open Database"}, "notes_on_the_results": {"notes": ["Cohesive energy by diffusion Monte Carlo: 2.63 ± 0.10 eV per atom, from free atoms with the same pseudopotentials, without zero-point motion.", "r²SCAN+rVV10 itself gives 2.96 eV per atom. The difference, −0.33, doesn't count as a correction, since this set-up may have a larger error for such a compound.", "The walks were in supercells of 4 and 18 atoms at a time step of 0.025 Ha⁻¹, and in the smaller at 0.05 too. Their cohesive energies were first corrected in LDA, by −0.071 and −0.013 eV per atom for their k-points, and by −1.527 and −0.339 for their size, after Kwee, Zhang and Krakauer (2008). The extrapolation to an endless crystal then changes the larger's by +0.064, and that to no time step by −0.095. The walks' statistics alone give an error of 0.045. In our tests, compounds of Cu, Ag and Au were bound too weakly, by up to 0.6 eV for each such atom, so the cohesive energy of CuI may be up to 0.30 eV per atom too low, beyond its error. Spin–orbit coupling, which is left out, lowers the free atoms by about 0.16 eV per atom, by measured or calculated levels, so the cohesive energy of CuI is too high by up to about that much, here and in a functional alike."], "on_the_method": {"uncertainty_of_the_calculation": {"cohesive energy": "0.1 eV per atom"}}}, "run_times": {"this_calculation": ["Quantum ESPRESSO, LDA ground states without and with the KZK finite-size correction (2 atoms, 288 k-points, 430 Ry cutoff): 5.3 min on 16 vCPUs (AMD EPYC)."]}}